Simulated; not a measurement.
{"formula": "LaBiMn2O6", "space_group": "Pmc2_1", "property": "spontaneous polarisation and its reversal", "method": {"name": "r²SCAN+U (U = 1.7 eV on Mn), with a search for a non-polar structure from which the Berry phase could be followed, at 0 K", "program": "The DFT code, with our own scripts for that search", "known_error": "The error of these figures isn't known, since our tests against measurement counted no such run."}, "notes": ["References were sought only in the crystal's primitive cell. An antipolar order that needs a larger cell wasn't tried, and could lie far lower, even below the crystal.", "The values leave out spin–orbit coupling.", "The remaining notes are on the crystal's structure and ground state.", "In our tests on oxides, the gap in r²SCAN with a U missed measured ones by 0.5 eV on average, and was about as often too wide as too narrow.", "r²SCAN+U can choose the wrong magnetic order, or give one to a crystal that really has none."], "caution": "Some of these results are doubtful; see the notes after them.", "structure": {"cell": {"a": 7.655, "b": 5.497, "c": 5.834}, "sites": [["La", "2a", 0, 0.2396, 0], ["Bi", "2b", 0.5, 0.2589, 0.1255], ["Mn", "4c", 0.2519, 0.249, 0.5573], ["O", "2a", 0, 0.3286, 0.5736], ["O", "2b", 0.5, 0.1553, 0.5265], ["O", "4c", 0.2095, 0.0315, 0.2444], ["O", "4c", 0.2937, 0.4675, 0.8707]], "relaxed_in": "r²SCAN+U (U = 1.7 eV on Mn)", "starting_structure": "a calculated one from the Alexandria database"}, "values": {"spontaneous_polarisation_μC_per_cm2": null, "switching_barrier_upper_bound_meV_per_atom": null, "polar_well_depth_upper_bound_meV_per_atom": null, "ideal_switching_field_upper_bound_MV_per_cm": null}, "ground_state": {"method": "r²SCAN+U", "program": "dft", "energy_above_hull_meV_per_atom": 21, "magnetic_order": "ferromagnetic"}, "notes_on_the_results": {"notes": ["No polarisation or barrier is given. The reference is a non-polar structure halfway to the reversed crystal, but it came out with no gap, or one under 0.15 eV, which in a magnet may be a failing of the calculation. Each atom is taken straight to a nearby place of its kind in the reversed copy, so routes on which a group turns far, and most on which layers slide, aren't tried.", "Relaxed with its symmetry held, the reference has space group Pmma, and came out 16.1 meV per atom above the crystal.", "With its own axes and origin, it has a = 5.504 Å, b = 7.83 Å and c = 5.591 Å, with La at 2e (0.25, 0, 0.242), Bi at 2f (0.25, 0.5, 0.2762), Mn at 4k (0.25, 0.2527, 0.7576), O at 2e (0.25, 0, 0.6681), O at 2f (0.25, 0.5, 0.8373), O at 4g (0, 0.2003, 0) and O at 4h (0, 0.3021, 0.5).", "Another reference, in space group P4/mbm, lies 53.3 meV per atom above the crystal. It gives no polarisation, since it came out with no gap, or one under 0.15 eV, which in a magnet may be a failing of the calculation.", "The lowest reference did relax, but we give no depth for the polar well where a calculation on its route failed or is in doubt.", "With a U this crystal's electrons have several states, which weren't searched again in the reference. That could therefore lie lower, so its energy, the well's depth and the field aren't given as values. Where a reference slides back into the crystal, it is relaxed again from a symmetric filling of the orbitals, which can leave it tens of meV per atom too high.", "The remaining notes are on the crystal's structure and ground state.", "The gap depends on the magnetic order: on the k-points of the final runs in r²SCAN+U, an order with opposed spins at +9.6 meV per Mn has a gap about 1.1 eV wider than the given order's."]}, "run_times": {"this_property": ["r²SCAN+U relaxation, 5 runs (20 atoms, spin-polarised): from 50 s (392 k-points, 2 steps) to 66 s (150 k-points, 6 steps) on 16 vCPUs (Intel Xeon), summing to 5.0 min.", "r²SCAN+U single point (20 atoms, 392 k-points, spin-polarised): 78 s on 16 vCPUs (Intel Xeon).", "Together these used 1.7 vCPU-hours."]}}